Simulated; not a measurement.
{"formula": "Ca2MnPt4Ge3", "space_group": "P-4m2", "property": "magnetic moments under pressure", "method": {"name": "r²SCAN, from cells of slightly less and more volume with the shape and atoms relaxed, at 0 K", "program": "dft", "known_error": "In our tests of r²SCAN on three strongly magnetic metals, the net moment's fall with pressure was within 12% of the measured one in two of them, but three times too small in YFe₂, and in 29 crystals whose d ln m/d ln V was 1 or more, another meta-GGA found no magnetic order in half, and typically differed by a factor of two in the rest."}, "notes": ["The values leave out spin–orbit coupling.", "The remaining notes are on the crystal's structure and ground state.", "r²SCAN can give a metal moments that are too large, or that the real one lacks, and can choose the wrong order."], "caution": "Some of these results are doubtful; see the notes after them.", "structure": {"cell": {"a": 4.227, "c": 10.468}, "sites": [["Ca", "2g", 0, 0.5, 0.2526], ["Mn", "1a", 0, 0, 0], ["Pt", "1c", 0.5, 0.5, 0.5], ["Pt", "1d", 0, 0, 0.5], ["Pt", "2g", 0, 0.5, 0.8636], ["Ge", "1b", 0.5, 0.5, 0], ["Ge", "2g", 0, 0.5, 0.632]], "relaxed_in": "r²SCAN", "starting_structure": "a calculated one from the Alexandria database"}, "values": {"log_moment_slope_with_log_volume": 0.53, "hydrostatic_bulk_modulus_GPa": 107}, "ground_state": {"method": "r²SCAN", "program": "dft", "energy_above_hull_meV_per_atom": 26, "magnetic_order": "antiferromagnetic"}, "notes_on_the_results": {"notes": ["With 2% less and more volume (steps of 0.02 in ln V), and the shape and atoms relaxed, in the same magnetic order, the pressure changes by +2.18 and −2.09 GPa, which is a bulk modulus of 107 GPa. Each 1% of volume changes a by 0.59% and c by −0.18%.", "The integral of the spin density's size, which is 0.49 μB per atom, changes by −1.09% when squeezed and by +1.02% when stretched, so d ln m/d ln V is 0.53.", "In this method a strain lowers the structure's energy, so it is mechanically unstable, and these results are for it with its symmetry kept."]}, "run_times": {"this_property": ["r²SCAN relaxation in a fixed cell, 7 runs (20 atoms, 243 k-points, spin-polarised): from 52 s (2 steps) to 2.3 min (3 steps) on 16 vCPUs (Intel Xeon), summing to 11 min."]}}